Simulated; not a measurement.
{"formula": "Fe2Pu3N6", "space_group": "I4/mmm", "property": "magnetic ground state among collinear orders", "method": {"name": "r²SCAN", "program": "dft", "known_error": "On compounds of Ce, Yb and the actinides in our tests, it told rightly whether a magnet has a net moment or is an antiferromagnet in 29 of 41, and gave moments to 30 of 43 that have no magnetic order."}, "notes": ["The moments are spins alone, and a site's is that within a sphere whose radius is about 0.4 of its atom's shortest bond.", "A label such as Pu1 counts that element's sites, in the structure's order.", "The values with spin–orbit coupling rest on a further run, with no atom moved and the spins started along c. All the others leave it out. A small change in an actinide's spin doesn't show that the coupling matters little.", "The polarisation is averaged over about 0.1 eV.", "Moments that are too large can reverse the polarisation's sign, as they do in iron.", "A partly filled 5f shell has several states in r²SCAN, and a calculation can end in one that is up to 0.1 eV per atom above the lowest, with another gap and another ranking of the magnetic orders. In our tests, r²SCAN's volumes for metals with moments on plutonium ran from 6% too small to 10% too large.", "The moments on plutonium are the spins alone, without the orbital moment, which opposes the spin and is usually as large or larger. The real moments on plutonium, and their order, may be quite different, and in many such metals they vanish.", "The fillings of the 5f orbitals in these states weren't compared, so some of the difference between them may not be a coupling of the spins.", "In our tests r²SCAN made most magnetic metals' net moments too large, a few by over half. A weak moment can be several times too large, and even a large one may not be real.", "DFT can miss strong correlation in the 5f bands of plutonium, so the real states at the Fermi level may be quite different."], "caution": "Some of these results are doubtful; see the notes after them.", "structure": {"cell": {"a": 3.734, "c": 18.605}, "sites": [["Fe", "4e", 0, 0, 0.3968], ["Pu", "2a", 0, 0, 0], ["Pu", "4e", 0, 0, 0.1771], ["N", "4e", 0, 0, 0.2993], ["N", "8g", 0, 0.5, 0.0848]], "relaxed_in": "r²SCAN", "starting_structure": "a calculated one from the Alexandria database"}, "values": {"magnetic_order": "ferrimagnetic", "kind_of_order_is_decided_in_this_method": true, "net_moment_μB_per_formula_unit": 0.36, "magnetisation_T": 0.032, "site_moments_μB": {"Fe": -1.71, "Pu1": -3.96, "Pu2": 4.0, "N1": -0.25, "N2": -0.06}, "spin_polarisation_at_fermi_level_percent": 54, "with_spin_orbit": {"sizes_of_spin_moments_μB": {"Fe": 1.71, "Pu": 3.76, "N": {"from": 0.05, "to": 0.24}}, "net_spin_moment_μB_per_formula_unit": 0.17}, "without_it_on_the_same_k_points": {"sizes_of_spin_moments_μB": {"Fe": 1.73, "Pu": 3.98, "N": {"from": 0.05, "to": 0.25}}, "net_spin_moment_μB_per_formula_unit": 0.31}, "list_of_orders": [{"order": "the ground state's order (spins opposed in all of the Fe–Pu2 pairs at 2.98 Å, none of the Fe–Pu1 pairs at 3.26 Å, none of the Fe–Fe pairs at 3.73 Å, none of the Pu2–Pu2 pairs at 3.78 Å, all of the Fe–Pu2 pairs at 4.09 Å and all of the Pu1–Pu2 pairs at 4.98 Å)", "energy_meV_per_magnetic_atom": -150}, {"order": "Fe opposed to Pu (spins opposed in all of the Fe–Pu2 pairs at 2.98 Å, all of the Fe–Pu1 pairs at 3.26 Å, none of the Fe–Fe pairs at 3.73 Å, none of the Pu2–Pu2 pairs at 3.78 Å, all of the Fe–Pu2 pairs at 4.09 Å and none of the Pu1–Pu2 pairs at 4.98 Å)", "energy_meV_per_magnetic_atom": -90}, {"order": "spins opposed in all of the Fe–Pu2 pairs at 2.98 Å, none of the Fe–Pu1 pairs at 3.26 Å, none of the Fe–Fe pairs at 3.73 Å, all of the Pu2–Pu2 pairs at 3.78 Å, none of the Fe–Pu2 pairs at 4.09 Å and all of the Pu1–Pu2 pairs at 4.98 Å", "energy_meV_per_magnetic_atom": -74}, {"order": "parallel spins (2.3 μB on Fe)", "energy_meV_per_magnetic_atom": 0}]}, "ground_state": {"method": "r²SCAN", "program": "dft", "energy_above_hull_meV_per_atom": 0}, "notes_on_the_results": {"notes": ["By their coarse meshes of k-points, the list's energies can be several meV off.", "Spins are opposed in all of the Fe–Pu2 pairs at 2.98 Å and in none of the Fe–Pu1 pairs at 3.26 Å. The pairs that N bridges at over 140° are Fe–N–Fe at 3.73 Å (159°), all parallel; Fe–N–Pu at 4.09 Å (180°), all opposed; and Pu–N–Pu at 4.98 Å (178°) and 5.28 Å (161°), 2/3 opposed.", "This is the lowest state found from 37 collinear starts. The list's distances and energies, per Fe or Pu atom, are from rougher runs with fewer k-points, on one structure close to the final one. With the two compared states relaxed and with the full k-points, this state lies 87 meV per Fe or Pu atom below parallel spins. The list leaves out further states, from −65 up.", "Spin–orbit coupling takes the ground state's density of states at the Fermi level from 0.40 to 0.49 per eV per atom."]}}